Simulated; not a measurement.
{"formula": "CsKAuF6", "space_group": "Cm", "property": "relaxed structure and formation energy", "method": {"name": "r²SCAN", "program": "our DFT code", "known_error": "On oxides and halides in our tests, it missed measured formation enthalpies by 0.07 eV per atom and volumes by 1% on average. Its competing phases and elements may have used any of our builds. Put on one zero, their energies agreed within 0.13 meV per atom in nine of ten, but about one magnetic run in fifty ended in another state."}, "notes": ["The values with spin–orbit coupling rest on a further run, with no atom moved and the spins started along c. All the others leave it out. In our tests on six compounds, our DFT code and VASP differed by 0.01 eV per atom on average in the coupling's effect on the formation energy.", "The hull is built from a list of measured and predicted phases of these elements, in the same method. Most of those were relaxed by a learned potential and then loosely by DFT, which in a few left the potential's cell as it was.", "In our tests the cohesive energies of 22 transition metals missed by 0.4 eV per atom on average, and a compound carries its elements' errors in proportion.", "A label such as F1 counts that element's sites, in the structure's order.", "The formation energy is relative to bcc Cs, bcc K, fcc Au and F₂ molecules.", "Our list of phases has no other structure of this formula, so none was compared.", "Its gap is called direct or indirect in the zone of the magnetic cell, which is twice as large as the crystal's primitive cell and folds its bands.", "r²SCAN can choose the wrong magnetic order, or give one to a crystal that really has none."], "caution": "Some of these results are doubtful; see the notes after them.", "values": {"formation_energy_eV_per_atom": -2.053, "energy_above_hull_meV_per_atom": 21, "cohesive_energy_eV_per_atom": 3.19, "band_gap_eV": 1.22, "gap_is_direct": true, "least_direct_gap_eV": 1.22, "density_g_per_cm3": 5.07, "volume_Å3_per_atom": 17.56, "magnetic_order": "antiferromagnetic", "kind_of_order_is_decided_in_this_method": true, "net_moment_μB_per_formula_unit": 0.0, "formation_energy_with_spin_orbit_eV_per_atom": -2.074, "band_gap_with_spin_orbit_eV": 1.18, "dimensions_of_bonding": 3, "is_polar": true, "nearest_neighbours_Å": {"Au–F": 1.94, "K–F": 2.78, "Cs–F": 2.92}, "neighbours": {"Cs": "12 F at 2.92 to 3.18 Å [CsF₁₂ anticuboctahedron]", "K": "12 F at 2.78 to 3.18 Å [KF₁₂ anticuboctahedron]", "Au": "6 F at 1.94 to 2.18 Å", "F1 and F2": "1 Au at 2.15 to 2.18 Å, 2 K at 2.78 to 3.04 Å and 2 Cs at 2.92 to 3.05 Å", "F3 and F4": "1 Au at 1.94 to 1.95 Å, 2 Cs at 3.02 to 3.18 Å and 2 K at 3.03 to 3.18 Å"}, "shortest_distances_of_other_pairs_Å": {"K–Au": 3.75, "Cs–Au": 3.8}, "lowest_mixture_of_other_formulas": [{"formula": "Cs2AuF6", "space_group": "C2/m", "share_of_atoms": 0.333, "formation_energy_eV_per_atom": -2.083, "structure_is_from": "Alexandria"}, {"formula": "CsAuF6", "space_group": "R-3", "share_of_atoms": 0.296, "formation_energy_eV_per_atom": -1.72, "structure_is_from": "our own calculations"}, {"formula": "KAuF4", "space_group": "I4/mcm", "share_of_atoms": 0.222, "formation_energy_eV_per_atom": -1.965, "structure_is_from": "the Materials Project"}, {"formula": "KF", "space_group": "Fm-3m", "share_of_atoms": 0.148, "formation_energy_eV_per_atom": -2.929, "structure_is_from": "the Materials Project"}], "energy_above_that_mixture_meV_per_atom": 21}, "structure": {"cell": {"a": 10.894, "b": 5.964, "c": 4.864, "beta": 89.97}, "sites": [["Cs", "2a", 0, 0, 0], ["K", "2a", 0.3467, 0, 0.5536], ["Au", "2a", 0.671, 0, 0.2934], ["F", "2a", 0.4931, 0, 0.0862], ["F", "2a", 0.8414, 0, 0.5172], ["F", "4b", 0.0998, 0.2662, 0.5204], ["F", "4b", 0.2446, 0.2629, 0.0736]], "relaxed_in": "r²SCAN", "before_relaxation": {"source": "a calculated one from the Alexandria database", "space_group": "Cm", "cell": {"a": 11.121, "b": 6.062, "c": 5.077, "beta": 90.36}, "sites": [["Cs", "2a", 0, 0, 0], ["K", "2a", 0.3463, 0, 0.5284], ["Au", "2a", 0.673, 0, 0.3076], ["F", "2a", 0.4965, 0, 0.1027], ["F", "2a", 0.8457, 0, 0.5193], ["F", "4b", 0.1034, 0.2642, 0.5292], ["F", "4b", 0.2445, 0.2623, 0.0903]]}}, "notes_on_the_results": {"notes": ["DFT reaches this structure both by itself and after a learned potential has taken the relaxation's first steps. No distortion of lower symmetry was looked for, except any that an order of spins or orbitals brings, so the crystal may be unstable against one.", "Without a U, the gap in r²SCAN of a compound with moments on an open d shell can be several times too narrow."]}, "run_times": {"relaxation_and_ground_state": ["The learned potential PET-MAD, first guess at the structure, which DFT may not use (9 atoms): 10 s on 4 vCPUs (AMD EPYC).", "Our DFT code, r²SCAN single point, 11 runs: from 9 s (9 atoms, 48 k-points, light settings) to 57 s (18 atoms, 24 k-points, spin-polarised, light settings) on 4 vCPUs (Intel Xeon), summing to 4.5 min.", "Our DFT code, r²SCAN single point, 3 runs (spin-polarised): from 18 s (9 atoms, 288 k-points) to 45 s (18 atoms, 144 k-points) on 16 vCPUs (Intel Xeon), summing to 94 s.", "Our DFT code, r²SCAN relaxation (9 atoms, 120 k-points, spin-polarised, 8 steps): 24 s on 16 vCPUs (Intel Xeon).", "Our DFT code, r²SCAN relaxation (9 atoms, 32 k-points, spin-polarised, 9 steps): 41 s on 4 vCPUs (Intel Xeon).", "Our DFT code, r²SCAN single point with band energies, 3 runs (18 atoms, spin-polarised): from 6 s (24 k-points, bands at 13 k-points) to 23 s (144 k-points, bands at 27 k-points) on 16 vCPUs (AMD EPYC), summing to 50 s.", "Our DFT code, r²SCAN+SOC single point with band energies (18 atoms, 24 k-points, bands at 13 k-points): 24 s on 16 vCPUs (Intel Xeon).", "Together these used 73 vCPU-minutes."]}}